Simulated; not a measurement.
{"formula": "NaCe5Te8", "space_group": "I-4", "property": "effective masses", "method": {"name": "r²SCAN+rVV10 without spin–orbit coupling or phonons, as the bare bands' conductivity masses, averaged over each edge's carriers at 300 K", "program": "The DFT code and BoltzTraP2 26.3.1"}, "notes": ["A carrier's mass is the harmonic mean over directions.", "The distance to the next band is the least at one k-point, among the states within 0.1 eV of the edge.", "The masses are averaged over magnetic domains.", "A density-of-states mass is that of one band with both spins which would hold as many carriers.", "Spin–orbit coupling on its heavy atoms can change the masses markedly.", "The moments are held in their order, which a real crystal may have lost at 300 K. Another order, even of nearly the same energy, can halve or double a heavy mass.", "Values are capped at 50 mₑ. A heavier mass is only rough, and the interpolation's noise can make it far too light.", "Coordinates of k are in the reciprocal axes of the conventional cell.", "The remaining notes are on the crystal's structure and ground state.", "r²SCAN leaves the 4f electron of trivalent Ce at the Fermi level, which can make an insulator a metal. A partly filled 4f shell has several states in r²SCAN, and a calculation can end in one that is up to 0.1 eV per atom above the lowest.", "r²SCAN+rVV10 can choose the wrong magnetic order, or give one to a crystal that really has none."], "caution": "Some of these results are doubtful; see the notes after them.", "values": {"electron_mass_mₑ": 39, "electron_masses_by_direction_mₑ": {"in the ab plane": 36, "along c": 48}, "electron_density_of_states_mass_mₑ": 21, "effective_density_of_conduction_states_at_300_K_per_cm3": 2.4e+21, "conduction_bottom_at": "near k = (0.38, 0.13, 0.04)", "distance_to_the_next_conduction_band_of_its_spin_eV": 0.0, "distance_to_the_conduction_bottom_of_the_other_spin_eV": 0.0, "hole_mass_mₑ": "over 50", "hole_masses_by_direction_mₑ": {"in the ab plane": "over 50", "along c": "over 50"}, "hole_density_of_states_mass_mₑ": 19, "effective_density_of_valence_states_at_300_K_per_cm3": 2.1e+21, "valence_top_at": "Γ", "distance_to_the_next_valence_band_of_its_spin_eV": 0.0, "distance_to_the_valence_top_of_the_other_spin_eV": 0.03}, "structure": {"cell": {"a": 9.565, "c": 9.639}, "sites": [["Na", "2a", 0, 0, 0], ["Ce", "2c", 0, 0.5, 0.25], ["Ce", "8g", 0.1265, 0.2531, 0.6292], ["Te", "8g", 0.0742, 0.3235, 0.9524], ["Te", "8g", 0.0752, 0.1789, 0.3095]], "relaxed_in": "r²SCAN+rVV10", "starting_structure": "a calculated one, made by putting other elements into a structure from the Materials Project or the Crystallography Open Database and relaxing it with the learned potential PET-OMat"}, "ground_state": {"method": "r²SCAN+rVV10", "program": "dft", "energy_above_hull_meV_per_atom": 0, "magnetic_order": "ferrimagnetic", "kind_of_order_is_decided_in_this_method": false}, "notes_on_the_results": {"notes": ["Holes, whose edge lies at Γ: 140 mₑ in the ab plane and 190 along c, with a harmonic mean of 150. Their density-of-states mass, that of one band with both spins which would hold as many carriers as all their valleys do, is 19.1 mₑ. At the edge's own wavevector, the next band of its spin lies 0.04 eV lower. Among the states within 0.1 eV of the edge, that vertical distance falls to zero. The other spin's edge lies about 0.03 eV lower.", "HSE06 puts the conduction bottom at Γ, so the electrons' masses may differ from these.", "The gap of these bands, 0.90 eV, is well under HSE06's, 1.70, so their edges may be other states than the real ones, or have other shapes.", "The conduction band may be cerium's 4f, which r²SCAN misplaces.", "The remaining notes are on the crystal's structure and ground state.", "The magnetic order is undecided, since the lowest states are too close to rank with confidence.", "The magnetic order is in doubt, since the runs that ranked the orders may have filled the orbitals differently.", "Beside the open 4f shell of trivalent Ce, the gap in r²SCAN+rVV10 usually opens at the 4f levels, and one of this size was typically a third of HSE06's in our tests."], "on_the_method": {"known_error": "We have no test on magnets or on bands as narrow as its electrons' and holes', whose masses depend strongly on the functional, and whose real carriers often hop as small polarons."}}, "run_times": {"this_property": ["r²SCAN+rVV10 single point with band energies, 6 runs (14 atoms, 96 k-points, spin-polarised): from 2.3 min (bands at 33 k-points) to 7.0 min (bands at 320 k-points) on 16 vCPUs, summing to 24 min.", "BoltzTraP2, band interpolation and Boltzmann transport (14 atoms, 30 bands, 346 irreducible k-points): 9 s on 4 vCPUs (AMD EPYC).", "Together these used 6.4 vCPU-hours."]}}